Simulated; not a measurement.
{"formula": "ScSbTe3", "space_group": "Pnma", "property": "point defect", "of": {"defect": "Te on Sb's site"}, "method": {"name": "r²SCAN+rVV10 supercell at one k-point, searched from several starting structures in PBEsol, corrected for its size, and set against HSE06's band edges", "program": "VASP 6.6.1, with our DFT code for the band edges and the permittivity, and pydefect 0.10.1 for the correction", "known_error": "This sort of defect wasn't checked systematically, but donors' levels deeper than 0.1 eV were 0.4 eV from measured ones on average, and anion vacancies' 0.6 eV; formation energies were 0.5 eV off for Schottky and Frenkel pairs, nearly all in halides, and a like calculation of neutral oxygen vacancies was 0.8 eV off."}, "notes": ["Charges from +1 to −1 were calculated, in a supercell of 60 atoms whose images lie 10.5 Å apart. There, at one mean-value k-point, away from Γ, VASP relaxed eleven defect structures with PBEsol, and then, with r²SCAN+rVV10, the best at each charge that the defect held. A relaxation stops, often at its first step in the second functional, once it is predicted to gain under 4 meV more in the first or 8 meV in the second, and that gain is counted. One that runs out of steps may have up to 50 meV left. The size correction (after Kumagai and Oba) uses a static permittivity of 19 to 35 by axis.", "The remaining notes are on the crystal's structure and ground state.", "Without spin–orbit coupling, a narrow gap in r²SCAN+rVV10 of a compound of Sb, Te, Hg or Tl can be too wide as well as too narrow.", "With spin–orbit coupling a gap in r²SCAN+rVV10 is usually too narrow, so it needn't be nearer the real one than the gap without."], "caution": "Some of these results are doubtful; see the notes after them.", "values": {"host_band_gap_eV": 1.15, "stable_charges": [1, 0, -1], "transition_levels": [{"charges": "+1/0", "above_valence_band_eV": 0.54, "below_conduction_band_eV": 0.62}, {"charges": "0/-1", "above_valence_band_eV": 0.62, "below_conduction_band_eV": 0.53}], "formation_energy_with_fermi_level_at_valence_band_top_eV": {"+1": 0.31, "0": 0.85, "-1": 1.47}, "formation_energy_with_fermi_level_in_mid_gap_eV": 0.85, "growth_for_these_energies": {"favours_the_defect": "most", "chemical_potentials_from_elements_at_0_K_eV": {"Te": 0.0, "Sb": -0.32}, "in_equilibrium_with": ["the phases into which the crystal would decompose, in its place", "elemental Te", "solid Sb₂Te₃ from the Materials Project"]}, "opposite_growth": {"chemical_potentials_from_elements_at_0_K_eV": {"Te": -0.2, "Sb": -0.02}, "in_equilibrium_with": ["the phases into which the crystal would decompose, in its place", "solid Sb₂Te₃ from the Materials Project", "solid Sb₈Te₉"], "adds_to_formation_energy_eV": 0.51}, "unpaired_electrons": {"+1": 0, "0": 1, "-1": 0}, "capture_of_a_carrier": {"charge_before": 1, "captures": "electron", "zero_phonon_line_eV": 0.62, "relaxation_energy_eV": 0.32, "mean_phonon_energy_meV": 10, "huang_rhys_factor": 33.2, "classical_barrier_to_nonradiative_capture_eV": 0.07, "emission_peak_if_radiative_eV": null, "emission_width_at_300_K_eV": null}}, "structure": {"cell": {"a": 10.54, "b": 4.187, "c": 14.708}, "sites": [["Sc", "4c", 0.1518, 0.25, 0.0357], ["Sb", "4c", 0.047, 0.25, 0.6447], ["Te", "4c", 0.1666, 0.25, 0.4688], ["Te", "4c", 0.2885, 0.25, 0.2102], ["Te", "4c", 0.4944, 0.25, 0.6212]], "relaxed_in": "r²SCAN+rVV10", "starting_structure": "a calculated one from the Alexandria database"}, "ground_state": {"method": "r²SCAN+rVV10", "program": "our DFT code", "energy_above_hull_meV_per_atom": 21, "magnetic_order": "none"}, "notes_on_the_results": {"notes": ["Aligned by the mean electrostatic potential, HSE06's valence-band top lies 0.16 eV below r²SCAN+rVV10's, and its conduction-band bottom 0.17 eV above r²SCAN+rVV10's, whose gap is 0.83 eV with the supercell's settings. These values leave out spin–orbit coupling, which narrows the ground state's gap by 0.16 eV. Unless it is said below, a deep level stays put while those edges move, so its depth changes by that edge's shift.", "At a charge of +1, it has 6 Te at 2.86 to 3.51 Å, where Sb had 6 Te at 2.88 to 3.50 Å. At a charge of 0, with one unpaired electron and 67% of the atoms' spin on two Te, it has 6 Te at 2.87 to 3.58 Å, where Sb had 6 Te at 2.88 to 3.50 Å, and lies 0.3 Å off the site. At a charge of −1, it has 5 Te at 2.89 to 3.62 Å, where Sb had 6 Te at 2.88 to 3.50 Å (of which 1 Te is now 3.59 Å away), and lies 0.5 Å off the site.", "These energies put the crystal 21 meV per atom above its competing phases of other formulas, which is within the functional's error, so it is taken as level with them, which narrows the chemical potentials' range or fixes them.", "At a charge of +1 the defect can capture an electron from the conduction-band bottom, which frees 0.62 eV. The atoms then move, by 7.0 amu^½ Å in mass-weighted distance, and give 0.32 eV to phonons, so the emission peaks at 0.29 eV. Of that relaxation, 0.05 eV is the correction for the cell's size, mostly for the ions' polarisation beyond it. The motion and its forces are only those within the cell. By the forces that set off that motion, the phonons' mean energy is 10 meV, and so the Huang–Rhys factor is 33. That makes the band 0.13 eV wide at half its height in the cold, and 0.31 eV at 300 K. The two states' parabolas cross 0.07 eV up, which is the classical barrier to capture without light. Any error in HSE06's gap passes into these energies. Stiff modes rule the phonons' mean energy, so the Huang–Rhys factor is a lower bound. By these energies so much of what the capture frees goes to phonons that it would hardly give light, so its peak and width are only for information. In our tests in GaN, this method's emission peaks were 0.15 to 0.9 eV too low.", "Not every starting structure settled in the search for a distortion that traps an electron at a charge of +1, so a lower state at a charge of 0 may have been missed.", "The charge 0 is stable by only 0.04 eV, which is within this method's error, so it may not be stable at all. Only the nearest neighbours are listed, so longer bonds may be left out.", "The remaining notes are on the crystal's structure and ground state.", "The ground state's band edges weren't searched for again with spin–orbit coupling, so its gap with that may be too wide."]}, "run_times": {"this_property": ["Our DFT code, r²SCAN single point, 2 runs (20 atoms): 11 s (16 k-points) and 35 s (60 k-points) on 4 vCPUs.", "Our DFT code, r²SCAN single point with band energies, 2 runs (20 atoms, 48 k-points): 9 s (bands at 12 k-points) and 27 s (bands at 75 k-points) on 16 vCPUs (AMD EPYC).", "Our DFT code, r²SCAN single point with band energies (20 atoms, 32 k-points, bands at 4 k-points): 28 s on 4 vCPUs (Intel Xeon 6975P-C).", "Our DFT code, HSE06 single point with band energies (20 atoms, 24 k-points, bands at 5 k-points): 6.2 min on 32 vCPUs (AMD EPYC).", "Our DFT code, r²SCAN DFPT Γ-point phonons, permittivity and Born charges with their ground state (20 atoms, 48 k-points, 180-point k-mesh for the density and further k-points of its own for the field's response): 19 s on one H100 GPU.", "Our DFT code, r²SCAN DFPT Γ-point phonons with their ground state (20 atoms, 144 k-points): 6.0 min on 16 vCPUs (AMD EPYC).", "pydefect, finite-size charge corrections, 11 runs: 2 to 3 s each on 4 vCPUs, summing to 29 s.", "Its runs, timed or not, include those on the perfect crystal, and any on an element, but not those behind its hull of competing phases."]}}